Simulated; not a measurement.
{"material": "amorphous SiO₂/largely crystalline HfO₂ with an oxide layer of 75% B and 25% Li", "family": "dipole layers between amorphous silica and largely crystalline hafnia", "design": {"dopant": "Li", "codopant": "B", "share": 75}, "added_cations_1e14_per_cm2": {"B": 5.44, "Li": 1.81}, "method": "Learned potentials made this structure. NEP89 quenched the two films, and PET-MAD relaxed them, and then, with every mass set to 25 u, melted the middle of the stack at 5000 K, held it at 3200 K for 4.5 ps, cooled it to 1400 K in 9 ps and then to 100 K, and relaxed it. r²SCAN at 500 eV (PAW, Γ point, dipole correction) then relaxed it for up to 12 steps, towards 0.12 eV/Å. Atoms tagged 0 stayed where the potentials put them, and those tagged 2 moved as one body. The undoped stacks' and crystalline oxides' values were calculated beforehand in the DFT code, with the same PAW files. A threshold shift is the vacuum step of a blank, which is the same stack with a layer of HfO₂, less this stack's.", "check_against_measurements": "This method missed its check: for six elements, differences between mean shifts were 0.32 V off, where 0.25 was allowed and predicting no change gives 0.44. That supports a large change's direction, and not its size. The other quantities are unchecked. No measured shift was compared for B. No measured shift was compared for Li.", "limits": "There is no silicon channel, gate metal or fixed charge, and the layer was put at the interface by hand. The potentials have no explicit long-range electrostatics. PET-MAD's energies favour large dipoles more than r²SCAN's do, so it probably exaggerates differences between layers. The slab's free faces can set its gap. The melt's height is fixed by an assumed volume for each oxide, which the added thickness mostly repeats.", "note": "This is one small glass. Its step scatters from glass to glass by 0.6 to 1.2 V, depending on the layer, so only the mean of many is a prediction. A state's shares are as the DFT code divides it among the atoms, and another division would give other shares.", "zero_of_the_shifts": "The blank only adds HfO₂ to HfO₂, which should shift nothing, yet its vacuum step lies 0.26 ± 0.05 V from that of the stack with no layer, for an unknown cause. So the zero of these shifts is unsure by about that much, and those from the blank were mostly more negative than the measured ones.", "threshold_shift_of_all_cells_V": {"mean": -0.619, "standard_error": 0.096, "cells": 128, "mean_from_the_stack_with_no_layer": -0.355}, "r2SCAN": {"vacuum_step_hafnia_less_silica_eV": -1.391, "slab_gap_eV": 4.399, "highest_filled_state_shares": {"O": 0.96, "Si": 0.0, "Hf": 0.04, "B": 0.0, "Li": 0.0}, "lowest_empty_state_shares": {"O": 0.38, "Si": 0.0, "Hf": 0.62, "B": 0.0, "Li": 0.0}, "threshold_shift_V": -0.995, "largest_force_left_eV_per_angstrom": 0.181, "dopants": {"B": {"effective_coordination_number": 3.1, "oxygen_bond_angstrom": 1.386, "share_of_its_oxygens_on_Si": 0.0, "share_of_its_oxygens_on_Hf": 0.93}, "Li": {"effective_coordination_number": 4.09, "oxygen_bond_angstrom": 1.973, "share_of_its_oxygens_on_Si": 0.44, "share_of_its_oxygens_on_Hf": 0.67}}, "Si_O_Si_bridges": 44, "oxygens_on_one_Si": 8, "O_O_bonds": 0}, "structure_from_the_learned_potentials": {"cell_angstrom": [10.5, 10.5, 28.0], "elements": "O Si Si Si O O O Si O O O Si Si O Si O Si Si Si O Si O O Si O O O Si Si O O O O O Si O O Si O O Si O O O O Si O O Si O O O O Si O Si O O O Si Si O O Si O O O O O O O O Hf O O Hf O O O O Hf O O Hf Hf O Hf O O O Hf O Hf O O O O O Hf O Hf O O O Hf O O Hf O O Hf Hf O O Hf O O O O Hf Hf O O O O Hf O Hf O O Hf O O O Hf O O O Hf O Hf O O Hf O B Li O O O O B O O B B B O O B O Li", "tags": "111000111110010001101110010110011100010110000011001010110000011100100001212122111212211222111112212121112212111121222211221111222212112222221121111111111111111111", "positions_angstrom": [[5.72, 1.57, 15.681], [4.429, 4.292, 11.147], [6.567, 7.153, 8.977], [1.159, 3.825, 5.814], [6.919, 7.622, 5.83], [6.469, 1.469, 6.051], [0.009, 4.26, 9.803], [9.511, 3.666, 10.915], [1.92, 1.395, 12.707], [7.485, 0.811, 11.205], [3.304, 8.42, 10.668], [8.874, 3.632, 6.14], [10.361, 4.846, 8.315], [6.78, 0.098, 13.633], [3.841, 4.795, 5.618], [1.033, 4.197, 7.401], [7.846, 0.888, 6.729], [8.28, 1.2, 9.826], [3.231, 9.932, 10.061], [4.77, 3.497, 5.219], [7.129, 5.306, 11.207], [9.804, 0.692, 9.969], [4.909, 6.656, 14.499], [8.081, 8.376, 6.714], [1.217, 0.791, 8.051], [8.61, 4.836, 11.616], [1.856, 8.238, 7.232], [6.016, 7.265, 13.508], [0.5, 10.456, 9.221], [8.982, 2.022, 6.433], [10.392, 9.069, 8.683], [6.039, 4.122, 11.12], [5.661, 7.815, 10.106], [6.658, 6.225, 12.421], [2.26, 1.358, 6.948], [3.602, 4.779, 7.217], [3.718, 9.927, 8.441], [7.763, 1.108, 12.827], [2.317, 4.683, 5.026], [8.455, 2.81, 10.012], [5.504, 0.334, 14.582], [7.567, 8.204, 8.273], [1.594, 2.268, 5.799], [10.159, 4.002, 5.188], [4.715, 6.122, 5.296], [6.066, 3.047, 6.102], [4.095, 5.905, 11.39], [3.92, 0.593, 11.006], [0.318, 7.854, 7.707], [0.245, 6.421, 8.481], [2.413, 6.943, 17.259], [8.157, 9.908, 6.172], [4.3, 0.963, 13.654], [4.162, 3.597, 8.159], [7.416, 2.6, 13.448], [4.511, 7.509, 11.204], [7.372, 3.883, 5.578], [3.384, 2.216, 7.76], [7.768, 0.681, 8.314], [3.17, 9.232, 7.065], [5.41, 7.195, 6.306], [3.885, 3.952, 9.675], [7.348, 5.969, 9.744], [3.48, 1.496, 12.324], [5.585, 6.609, 7.821], [2.811, 0.039, 6.172], [1.661, 10.212, 10.275], [9.612, 7.793, 6.586], [8.996, 4.578, 7.462], [4.389, 8.449, 6.374], [5.712, 3.369, 7.674], [5.076, 8.2, 12.557], [4.228, 10.451, 22.546], [9.491, 2.301, 18.072], [5.7, 10.452, 21.161], [2.842, 10.397, 18.814], [2.935, 8.709, 22.918], [8.22, 6.95, 20.966], [9.313, 0.798, 13.176], [7.05, 8.676, 19.243], [0.306, 1.926, 13.733], [8.223, 3.451, 20.968], [9.622, 8.192, 18.998], [4.228, 3.452, 22.548], [6.812, 5.204, 21.452], [7.324, 7.826, 14.24], [8.831, 7.076, 15.26], [5.695, 6.953, 21.159], [0.129, 1.701, 22.969], [0.128, 8.703, 22.971], [5.895, 1.487, 17.801], [9.471, 5.395, 18.719], [7.035, 3.488, 15.258], [7.132, 1.746, 19.372], [1.685, 5.173, 19.299], [2.974, 10.452, 20.96], [5.376, 8.7, 22.974], [1.769, 8.74, 19.262], [9.48, 3.451, 22.549], [2.862, 4.095, 16.621], [1.561, 5.206, 21.447], [1.746, 1.613, 19.315], [0.872, 3.171, 17.078], [10.013, 10.188, 17.277], [1.565, 1.704, 21.445], [0.444, 6.955, 21.156], [4.761, 10.117, 18.254], [6.815, 1.702, 21.454], [7.263, 10.418, 17.374], [1.156, 4.058, 14.743], [5.948, 8.734, 17.193], [8.039, 6.825, 18.849], [5.7, 3.453, 21.162], [5.104, 6.945, 17.307], [1.564, 8.704, 21.444], [0.449, 10.453, 21.155], [0.126, 5.203, 22.971], [5.373, 5.203, 22.974], [1.958, 6.246, 15.095], [2.48, 3.358, 18.678], [9.478, 6.952, 22.548], [8.226, 10.446, 20.968], [4.177, 2.347, 18.392], [10.266, 3.163, 12.243], [5.22, 4.23, 15.426], [8.656, 10.049, 18.744], [2.972, 3.454, 20.964], [9.483, 10.45, 22.548], [8.186, 5.204, 22.922], [8.189, 1.704, 22.923], [8.231, 3.627, 18.887], [2.932, 5.208, 22.918], [9.749, 8.87, 15.281], [10.32, 5.974, 14.077], [6.813, 8.702, 21.452], [2.968, 6.961, 20.962], [0.447, 3.454, 21.156], [2.936, 1.705, 22.917], [4.225, 6.954, 22.547], [5.376, 1.702, 22.974], [0.796, 6.945, 18.715], [5.244, 9.517, 15.483], [8.186, 8.701, 22.924], [4.137, 5.816, 16.046], [8.053, 5.129, 15.087], [1.489, 6.735, 16.307], [4.096, 2.685, 15.309], [9.596, 2.486, 15.615], [3.847, 3.117, 12.125], [2.131, 2.078, 15.366], [0.698, 0.256, 15.278], [1.77, 3.429, 15.952], [7.042, 3.194, 17.282], [7.744, 7.496, 16.956], [1.779, 0.834, 15.92], [0.922, 5.414, 14.548], [10.252, 9.878, 15.978], [0.182, 6.781, 16.699], [2.411, 0.256, 16.921], [10.082, 2.594, 16.874], [6.935, 5.192, 19.336], [9.105, 4.64, 13.449]]}, "structure_after_r2SCAN": {"cell_angstrom": [10.5, 10.5, 28.0], "elements": "O Si Si Si O O O Si O O O Si Si O Si O Si Si Si O Si O O Si O O O Si Si O O O O O Si O O Si O O Si O O O O Si O O Si O O O O Si O Si O O O Si Si O O Si O O O O O O O O Hf O O Hf O O O O Hf O O Hf Hf O Hf O O O Hf O Hf O O O O O Hf O Hf O O O Hf O O Hf O O Hf Hf O O Hf O O O O Hf Hf O O O O Hf O Hf O O Hf O O O Hf O O O Hf O Hf O O Hf O B Li O O O O B O O B B B O O B O Li", "tags": "111000111110010001101110010110011100010110000011001010110000011100100001212122111212211222111112212121112212111121222211221111222212112222221121111111111111111111", "positions_angstrom": [[5.9, 1.183, 15.489], [4.49, 4.299, 11.16], [6.59, 7.132, 8.972], [1.159, 3.825, 5.814], [6.919, 7.622, 5.83], [6.469, 1.469, 6.051], [0.015, 4.196, 9.775], [9.521, 3.554, 10.864], [2.033, 1.272, 12.543], [7.5, 0.611, 11.075], [3.353, 8.433, 10.688], [8.874, 3.632, 6.14], [10.361, 4.846, 8.315], [6.878, -0.25, 13.442], [3.841, 4.795, 5.618], [1.033, 4.197, 7.401], [7.846, 0.888, 6.729], [8.302, 1.153, 9.782], [3.258, 9.922, 10.038], [4.77, 3.497, 5.219], [7.242, 5.331, 11.21], [9.849, 0.732, 9.937], [4.849, 6.245, 14.202], [8.081, 8.376, 6.714], [1.217, 0.791, 8.051], [8.686, 4.748, 11.598], [1.856, 8.238, 7.232], [6.002, 7.122, 13.506], [0.523, 10.446, 9.218], [8.982, 2.022, 6.433], [10.392, 9.069, 8.683], [6.098, 4.194, 11.23], [5.708, 7.79, 10.122], [6.945, 6.368, 12.398], [2.26, 1.358, 6.948], [3.602, 4.779, 7.217], [3.718, 9.927, 8.441], [7.863, 0.783, 12.673], [2.317, 4.683, 5.026], [8.402, 2.76, 9.992], [5.572, 0.036, 14.338], [7.567, 8.204, 8.273], [1.594, 2.268, 5.799], [10.159, 4.002, 5.188], [4.715, 6.122, 5.296], [6.066, 3.047, 6.102], [4.139, 5.904, 11.376], [4.007, 0.619, 10.86], [0.318, 7.854, 7.707], [0.245, 6.421, 8.481], [2.568, 6.441, 17.016], [8.157, 9.908, 6.172], [4.451, 0.843, 13.46], [4.162, 3.597, 8.159], [7.56, 2.266, 13.304], [4.545, 7.502, 11.205], [7.372, 3.883, 5.578], [3.384, 2.216, 7.76], [7.768, 0.681, 8.314], [3.17, 9.232, 7.065], [5.41, 7.195, 6.306], [3.964, 3.952, 9.684], [7.407, 5.948, 9.718], [3.587, 1.46, 12.21], [5.585, 6.609, 7.821], [2.811, 0.039, 6.172], [1.686, 10.17, 10.263], [9.612, 7.793, 6.586], [8.996, 4.578, 7.462], [4.389, 8.449, 6.374], [5.712, 3.369, 7.674], [5.115, 8.134, 12.585], [4.487, 9.843, 22.288], [9.721, 1.778, 17.795], [5.959, 9.844, 20.903], [3.073, 9.789, 18.52], [3.194, 8.1, 22.66], [8.48, 6.342, 20.708], [9.416, 0.451, 12.952], [7.284, 8.115, 19.024], [0.38, 1.599, 13.556], [8.483, 2.843, 20.71], [9.844, 7.632, 18.809], [4.487, 2.843, 22.29], [7.071, 4.596, 21.194], [7.113, 7.57, 14.61], [9.022, 6.658, 15.063], [5.954, 6.344, 20.9], [0.388, 1.093, 22.711], [0.388, 8.094, 22.713], [6.1, 0.911, 17.565], [9.682, 4.851, 18.427], [7.2, 3.096, 15.111], [7.402, 1.111, 19.102], [1.905, 4.601, 19.048], [3.234, 9.844, 20.702], [5.635, 8.092, 22.716], [1.999, 8.145, 19.016], [9.739, 2.843, 22.291], [3.074, 3.62, 16.379], [1.821, 4.598, 21.189], [2.017, 1.027, 19.049], [1.072, 2.712, 16.837], [10.144, 9.606, 16.98], [1.824, 1.095, 21.187], [0.703, 6.346, 20.898], [4.972, 9.591, 17.91], [7.074, 1.093, 21.196], [7.452, 9.849, 17.057], [1.364, 3.584, 14.511], [6.228, 8.237, 16.6], [8.223, 6.27, 18.628], [5.959, 2.844, 20.903], [5.353, 6.498, 16.981], [1.823, 8.096, 21.186], [0.708, 9.845, 20.897], [0.386, 4.595, 22.713], [5.632, 4.595, 22.716], [2.123, 5.781, 14.847], [2.71, 2.798, 18.438], [9.737, 6.344, 22.29], [8.485, 9.837, 20.71], [4.429, 1.874, 18.106], [10.252, 2.93, 12.151], [5.41, 3.854, 15.224], [8.814, 9.443, 18.489], [3.232, 2.846, 20.706], [9.742, 9.841, 22.289], [8.446, 4.596, 22.664], [8.448, 1.096, 22.665], [8.466, 3.064, 18.648], [3.192, 4.6, 22.66], [9.862, 8.472, 14.879], [10.478, 5.493, 13.895], [7.073, 8.094, 21.193], [3.228, 6.353, 20.704], [0.707, 2.846, 20.898], [3.196, 1.096, 22.659], [4.484, 6.345, 22.288], [5.636, 1.093, 22.716], [0.972, 6.382, 18.485], [5.175, 9.22, 15.169], [8.446, 8.093, 22.666], [4.273, 5.375, 15.823], [8.164, 4.784, 14.891], [1.646, 6.291, 16.044], [4.287, 2.306, 15.256], [9.748, 2.143, 15.378], [3.91, 3.091, 12.101], [2.355, 1.592, 15.214], [0.802, -0.132, 15.033], [1.982, 2.948, 15.723], [7.257, 2.676, 17.084], [8.097, 7.051, 16.788], [1.93, 0.345, 15.692], [1.097, 4.937, 14.328], [10.373, 9.427, 15.662], [0.336, 6.388, 16.417], [2.524, -0.332, 16.659], [10.287, 2.167, 16.628], [7.159, 4.608, 19.088], [9.208, 4.237, 13.348]]}, "run_times": ["melt and quench of 2 cells with the learned potential PET-MAD, 64 runs (162 atoms): 2,270 to 5,914 s each on 4 vCPUs (AMD EPYC, Intel Xeon).", "r²SCAN relaxation, 128 runs (162 atoms): 100 to 643 s each on 16 vCPUs (AMD EPYC, Intel Xeon).", "HSE06 single point, 4 runs (162 atoms): 391 to 588 s each on 16 vCPUs (AMD EPYC)."]}